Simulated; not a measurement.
{"formula": "Ca3Be2(HPO4)2(PO4)2·4H2O", "space_group": "P-1", "property": "spin–orbit splittings at the band edges", "method": {"name": "r²SCAN with spin–orbit coupling", "program": "dft", "known_error": "In our tests on 11 semiconductors with no atom heavier than tellurium, r²SCAN's split-off energies were typically 5% under the measured ones (in Carrier and Wei, arXiv:cond-mat/0403409), while its gaps are usually too narrow, and its spin splittings have had only one test against measurement (Sakano et al., arXiv:1205.3005)."}, "notes": ["The bands, and so the gap, were made self-consistent with spin–orbit coupling, with no atom moved.", "The crystal has an inversion, which with time reversal keeps every level twofold, so no band's spins are split.", "Coordinates of k are in the reciprocal axes of the conventional cell.", "The remaining notes are on the crystal's structure and ground state.", "The gap in r²SCAN is typically 20 to 30% too narrow, by our tests."], "values": {"r²SCAN_gap_without_the_coupling_eV": 6.14, "r²SCAN_gap_with_the_coupling_eV": 6.14, "valence_top_at": "near k = (−0.25, 0.08, 0.5)", "conduction_bottom_at": "Γ", "valence_spin_splitting_meV": 0, "valence_spin_splitting_coefficient_α_eV_Å": 0, "conduction_spin_splitting_meV": 0, "conduction_spin_splitting_coefficient_α_eV_Å": 0}, "structure": {"cell": {"a": 7.04, "b": 7.312, "c": 7.671, "alpha": 101.74, "beta": 94.8, "gamma": 96.66}, "sites": [["Ca", "1a", 0, 0, 0], ["Ca", "2i", 0.0237, 0.2901, 0.6087], ["Be", "2i", 0.4843, 0.7344, 0.4192], ["H", "2i", 0.1705, 0.6505, 0.0308], ["H", "2i", 0.2815, 0.8171, 0.1697], ["H", "2i", 0.2723, 0.3595, 0.9534], ["H", "2i", 0.3718, 0.4814, 0.8324], ["H", "2i", 0.5028, 0.8453, 0.8818], ["P", "2i", 0.2691, 0.3565, 0.3016], ["P", "2i", 0.3164, 0.956, 0.6989], ["O", "2i", 0.0715, 0.4148, 0.332], ["O", "2i", 0.1158, 0.0123, 0.7137], ["O", "2i", 0.1497, 0.7578, 0.1244], ["O", "2i", 0.248, 0.4466, 0.8747], ["O", "2i", 0.2676, 0.2164, 0.1215], ["O", "2i", 0.3063, 0.8056, 0.5247], ["O", "2i", 0.3185, 0.2563, 0.4569], ["O", "2i", 0.365, 0.8634, 0.8627], ["O", "2i", 0.4228, 0.5241, 0.302], ["O", "2i", 0.4739, 0.122, 0.7143]], "relaxed_in": "r²SCAN", "starting_structure": "a measured one from the Crystallography Open Database"}, "ground_state": {"method": "r²SCAN", "program": "dft", "energy_above_hull_meV_per_atom": 0, "magnetic_order": "none"}, "notes_on_the_results": {"notes": ["Without the coupling, neither edge is a threefold level that lies clear of the other bands, so no split-off energy is given."]}, "run_times": {"this_property": ["r²SCAN+SOC single point with band energies (39 atoms, 36 k-points, with a search for the band edges over many further k-points): 43 s on 16 vCPUs (AMD EPYC)."]}}